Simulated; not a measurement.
{"formula": "Ru2VGa", "space_group": "P4/mmm", "property": "electric field gradients and quadrupole couplings", "method": {"name": "r²SCAN", "program": "dft", "known_error": "In our tests on 74 crystals, 83 quadrupole couplings of various elements lay typically 10% from the measured ones, and within 25% four times in five, though small ones can be far off."}, "notes": ["The gradients are for atoms at rest. Vzz is the tensor's principal value of largest size. A coupling is the size of eQVzz/h, for the isotope's tabulated quadrupole moment Q (Stone, IAEA, INDC(NDS)-0833, 2021)."], "caution": "Some of these results are doubtful; see the notes after them.", "structure": {"cell": {"a": 2.999, "c": 5.949}, "sites": [["Ru", "2g", 0, 0, 0.2436], ["V", "1c", 0.5, 0.5, 0], ["Ga", "1d", 0.5, 0.5, 0.5]], "relaxed_in": "r²SCAN", "starting_structure": "a calculated one from the Open Quantum Materials Database"}, "values": {"sites": {"Ru": {"Vzz_1e21_V_per_m2": -3.7, "asymmetry": 0.0, "isotope": "101Ru", "quadrupole_coupling_size_MHz": 41.2, "highest_NQR_line_MHz": 12.3}, "V": {"Vzz_1e21_V_per_m2": 2.0, "asymmetry": 0.0, "isotope": "51V", "quadrupole_coupling_size_MHz": 2.52, "highest_NQR_line_MHz": 0.539}, "Ga": {"Vzz_1e21_V_per_m2": -2.71, "asymmetry": 0.0, "Vzz_axis": "along c", "isotope": "69Ga", "quadrupole_coupling_size_MHz": 11.2, "highest_NQR_line_MHz": 5.61}}}, "ground_state": {"method": "r²SCAN", "program": "dft", "energy_above_hull_meV_per_atom": 65, "magnetic_order": "none"}, "notes_on_the_results": {"notes": ["By Löwdin's projections, Ga's p orbital along the axis of Vzz holds 0.87 electrons, and the two across it 0.75 each on average. These counts move charge from anions to cations, so they compare only between sites with like neighbours, and to about 0.03 electron. In our tests an imbalance of under 0.2 electron followed the gradient poorly.", "At Ru and V, a coarser mesh of k-points may change the gradient by up to a quarter, or by 0.04 × 10²¹ V/m² where it is small.", "The remaining notes are on the crystal's structure and ground state.", "The crystal lies 65 meV per atom above another structure of this formula, one from the Materials Project in space group Fm-3m."]}, "run_times": {"this_property": ["r²SCAN single point with electric field gradients (4 atoms, 18,772 k-points): 14 s on 16 vCPUs (AMD EPYC).", "r²SCAN single point with electric field gradients (4 atoms, 7,200 k-points): 38 s on 4 vCPUs (Intel Xeon).", "r²SCAN single point (4 atoms, 3,872 k-points): 17 s on 4 vCPUs (AMD EPYC).", "Together these used 7.4 vCPU-minutes."]}}